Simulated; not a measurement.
{"formula": "EuSb2O6", "space_group": "P-31m", "property": "altermagnetism and spin splitting", "method": {"name": "r²SCAN", "program": "dft", "known_error": "Its classing of a given order agreed with a second analysis for all 137 antiferromagnets in our tests, so it is as sure as the calculated order and structure."}, "notes": ["These values belong to the calculated collinear order, which may well not be the real one, and another order would have others.", "In the calculated order, spins are opposed in half of the Eu–Eu pairs at 5.28 Å and in 2/3 at 5.32 Å. The real crystal's pattern can be another.", "The values leave out spin–orbit coupling.", "The remaining notes are on the crystal's structure and ground state.", "r²SCAN can make the volume of a compound of divalent Eu 5% too small.", "Going by its formulas, the lowest mixture of competing phases holds more trivalent Eu than the crystal does. r²SCAN binds that ion too weakly, and so puts the crystal too low against that mixture, by up to about 70 meV per atom.", "r²SCAN can choose the wrong magnetic order in a metal."], "caution": "The crystal's structure or ground state is in some doubt; see the notes after the results.", "structure": {"cell": {"a": 5.321, "c": 5.282}, "sites": [["Eu", "1a", 0, 0, 0], ["Sb", "2d", "1/3", "2/3", 0.5], ["O", "6k", 0.3743, 0, 0.2908]], "relaxed_in": "r²SCAN", "starting_structure": "a calculated one from the Open Quantum Materials Database"}, "values": {"is_altermagnet": false, "largest_spin_moment_within_a_sphere_μB": 6.63}, "ground_state": {"method": "r²SCAN", "program": "dft", "energy_above_hull_meV_per_atom": 0, "magnetic_order": "antiferromagnetic", "kind_of_order_is_decided_in_this_method": false}, "notes_on_the_results": {"notes": ["It isn't an altermagnet, since a translation takes one spin's atoms to the other's, which makes the two spins' bands the same at every k-point. None of the orders that were searched is one.", "The remaining notes are on the crystal's structure and ground state.", "The magnetic order is undecided, since the lowest states are too close to rank with confidence.", "r²SCAN puts europium's filled 4f states too high, which often closes a gap. In that functional the crystal's electrons nearly fill whole bands, so the real one may well be a semiconductor.", "Spin–orbit coupling takes the ground state's density of states at the Fermi level from 0.36 to 0.89 per eV per atom. So large a change may come from a sharp peak, and is then unreliable."]}}